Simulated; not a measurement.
{"formula": "ScAlCO", "space_group": "P6_3mc", "property": "point defect", "of": {"defect": "Si on Al's site"}, "method": {"name": "r²SCAN supercell at one k-point, searched from several starting structures in PBEsol, relaxed in VASP, given its energies by single points in our DFT code, corrected for its size, and set against HSE06's band edges", "program": "VASP 6.6.1 for the supercells' structures, with our DFT code for their energies, our DFT code for the band edges and the permittivity, and pydefect 0.10.1 for the correction", "known_error": "Twenty donors' levels were 0.15 eV from measured ones on average, but the seven deeper than 0.1 eV were 0.4 off and the worst 1.4; formation energies were 0.5 eV off for Schottky and Frenkel pairs, nearly all in halides, and a like calculation of neutral oxygen vacancies was 0.8 eV off. All those tests but the oxygen vacancies' had VASP's energies for the supercells, and not our DFT code's. The cells weren't relaxed again in our DFT code, which would usually change the energies only slightly."}, "notes": ["Charges from +1 to −1 were calculated, in a supercell of 72 atoms whose images lie 9.7 Å apart. There, at one mean-value k-point, away from Γ, VASP relaxed ten defect structures with PBEsol, and then, with r²SCAN, the best at each charge that the defect held. A relaxation stops, often at its first step in the second functional, once it is predicted to gain under 4 meV more in the first or 8 meV in the second, and that gain is counted. One that runs out of steps may have up to 50 meV left. The size correction (after Kumagai and Oba) uses a static permittivity of 13 to 22 by axis.", "Only the nearest neighbours are listed, so longer bonds may be left out.", "The remaining notes are on the crystal's structure and ground state.", "The gap in r²SCAN is typically 20 to 30% too narrow, by our tests."], "caution": "Some of these results are doubtful; see the notes after them.", "structure": {"cell": {"a": 3.245, "c": 10.177}, "sites": [["Sc", "2b", "1/3", "2/3", 0], ["Al", "2a", 0, 0, 0.2167], ["C", "2b", "1/3", "2/3", 0.6381], ["O", "2a", 0, 0, 0.3932]], "relaxed_in": "r²SCAN", "starting_structure": "a calculated one from the Materials Project"}, "values": {"host_band_gap_eV": 2.17, "stable_charges": [1, 0], "further_charges_may_be_stable": true, "transition_levels": [{"charges": "+1/0", "above_valence_band_eV": 2.15, "below_conduction_band_eV": 0.02, "kind": "shallow donor"}], "formation_energy_with_fermi_level_at_valence_band_top_eV": {"+1": -0.99, "0": 1.16}, "formation_energy_with_fermi_level_in_mid_gap_eV": 0.1, "growth_for_these_energies": {"favours_the_defect": "most", "chemical_potentials_from_elements_at_0_K_eV": {"Si": -0.33, "Al": -0.55}, "in_equilibrium_with": ["solid Sc₂O₃ from the Materials Project", "solid SiC from the Materials Project", "solid ScSi from the Materials Project", "solid Sc₂CO from our own calculations"]}}, "ground_state": {"method": "r²SCAN", "program": "our DFT code", "energy_above_hull_meV_per_atom": 0, "magnetic_order": "none"}, "notes_on_the_results": {"notes": ["Aligned by the mean electrostatic potential, HSE06's valence-band top lies 0.36 eV below r²SCAN's, and its conduction-band bottom 0.29 eV above r²SCAN's, whose gap is 1.52 eV with the supercell's settings. Unless it is said below, a deep level stays put while those edges move, so its depth changes by that edge's shift.", "The formation energies and levels are from single points in our DFT code with r²SCAN, at the same k-point, on the structures that VASP relaxed: the perfect cell's and the defect's at a charge of +1. The elements' energies are our DFT code's too, as the chemical potentials are. The structures, the spins, the orbitals that decide which states count and the band masses are VASP's. So are r²SCAN's own gap and band edges above.", "The level (+1/0) is shallow: no deeper state of its electron was found by a search that began in PBEsol, and a hydrogen-like model with a calculated band mass of 0.62 free-electron masses binds it by roughly 0.024 eV.", "At a charge of +1, it has 1 O at 1.71 Å and 3 C at 1.91 Å, where Al had 1 O at 1.80 Å and 3 C at 2.04 Å.", "At a charge of −1 the extra electrons spread widely from each of the search's usual starting structures that settled in PBEsol, whose conduction band lies too low. So four distorted starting structures were relaxed again at a k-point where that band lies 0.30 eV higher. None gave a settled structure with those electrons localised in the gap. A DX centre isn't ruled out.", "O₂ is taken as no richer than at 1000 K and 1 bar, and all else is at 0 K. With the Fermi level less than 0.99 eV above the valence-band top its energy is below zero, so it would form until it had pushed the Fermi level back."]}, "run_times": {"this_property": ["Our DFT code, r²SCAN single point, 3 runs: from 4 s (8 atoms, 147 k-points) to 24 s (72 atoms, 1 k-point, charged cell) on 4 vCPUs (Intel Xeon), summing to 46 s.", "Our DFT code, HSE06 single point with band energies (8 atoms, 147 k-points, bands at 2 k-points): 23 s on 16 vCPUs (AMD EPYC).", "Our DFT code, r²SCAN single point with band energies (8 atoms, 243 k-points, bands at 4 k-points): 5 s on 4 vCPUs (AMD EPYC).", "Our DFT code, r²SCAN DFPT Γ-point phonons, permittivity and Born charges with their ground state (8 atoms, 243 k-points, 576-point k-mesh for the density and further k-points of its own for the field's response): 21 s on 16 vCPUs (AMD EPYC).", "pydefect, finite-size charge corrections, 11 runs: 2 to 3 s each on 4 vCPUs (AMD EPYC), summing to 27 s.", "Its runs, timed or not, include those on the perfect crystal, and any on an element, but not those behind its hull of competing phases."]}}